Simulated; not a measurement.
{"formula": "MgSn(BO3)2", "space_group": "R-3", "property": "point defect", "of": {"defect": "N on O's site"}, "method": {"name": "DD-RSH-CAM supercell at one k-point, with the atoms held where r²SCAN left them after a search in PBEsol, and corrected for its size", "program": "VASP 6.6.1, with our DFT code for the band gap and the permittivities, and pydefect 0.10.1 for the correction", "known_error": "Four deep acceptors' levels were 0.4 to 1.2 eV deeper than measured."}, "notes": ["Charges from +3 to −1 were calculated, in a supercell of 110 atoms whose images lie 10.3 Å apart. There, at one mean-value k-point, away from Γ, VASP relaxed 15 defect structures with PBEsol, and then, with r²SCAN, the best at each charge that the defect held. A relaxation stops, often at its first step in the second functional, once it is predicted to gain under 4 meV more in the first or 8 meV in the second, and that gain is counted. One that runs out of steps may have up to 50 meV left. The size correction (after Kumagai and Oba) uses a static permittivity of 7.4 to 8.4 by axis.", "The remaining notes are on the crystal's structure and ground state.", "The gap in r²SCAN is typically 20 to 30% too narrow, by our tests."], "caution": "Some of these results are doubtful; see the notes after them.", "structure": {"cell": {"a": 4.715, "c": 14.937}, "sites": [["Mg", "3a", 0, 0, 0], ["Sn", "3b", 0, 0, 0.5], ["B", "6c", 0, 0, 0.248], ["O", "18f", 0.0024, 0.2932, 0.2485]], "relaxed_in": "r²SCAN", "starting_structure": "a calculated one from the Materials Project"}, "values": {"host_band_gap_eV": 7.85, "stable_charges": [3, 2, 1, 0, -1], "further_charges_may_be_stable": true, "transition_levels": [{"charges": "+3/+2", "above_valence_band_eV": 1.56, "below_conduction_band_eV": 6.3}, {"charges": "+2/+1", "above_valence_band_eV": 2.49, "below_conduction_band_eV": 5.36}, {"charges": "+1/0", "above_valence_band_eV": 2.9, "below_conduction_band_eV": 4.95}, {"charges": "0/-1", "above_valence_band_eV": 4.82, "below_conduction_band_eV": 3.03}]}, "ground_state": {"method": "r²SCAN", "program": "our DFT code", "energy_above_hull_meV_per_atom": 0, "magnetic_order": "none"}, "notes_on_the_results": {"notes": ["VASP then ran DD-RSH-CAM on five of the defect's structures and on the perfect cell, with the atoms held. Those are the states that were stable in r²SCAN or might become so, and the hybrid hasn't tested any other charge. The valence-band top is the perfect cell's highest level, moved by r²SCAN's step from its k-point to the true top, and the gap of 7.9 eV is DD-RSH-CAM's by our DFT code. These values leave out spin–orbit coupling, which hardly changes the ground state's gap. DD-RSH-CAM's share of exact exchange falls from 100% at short range to 32% at long range, which is the inverse of the crystal's electronic permittivity, and is half way between at 0.3 Å.", "As the Fermi level rises through the gap, the defect's charge goes from +3 to +2, then +1, then 0, then −1. (+3/+2) lies 1.56 eV above the valence-band top and 6.30 eV below the conduction-band bottom. (+2/+1) lies 2.49 eV above the valence-band top and 5.36 eV below the conduction-band bottom. (+1/0) lies 2.90 eV above the valence-band top and 4.95 eV below the conduction-band bottom. (0/−1) lies 4.82 eV above the valence-band top and 3.03 eV below the conduction-band bottom.", "Counting from the valence-band top, the study from r²SCAN's energies, in HSE06's gap of 5.8 eV, has (+3/+2) at 0.29 eV; (+2/+1) at 1.08 eV; (+1/0) at 1.44 eV; (0/−1) at 3.32 eV. That puts (+3/+2) 5.55 eV, (+2/+1) 4.76 eV, (+1/0) 4.40 eV and (0/−1) 2.52 eV below HSE06's conduction-band bottom.", "At a charge of −1, it has 1 B at 1.38 Å, 1 Sn at 1.99 Å and 1 Mg at 2.03 Å, where O had 1 B at 1.38 Å, 1 Sn at 2.07 Å and 1 Mg at 2.11 Å. At a charge of 0, with one unpaired electron and 80% of the atoms' spin on one N, it has 1 B at 1.45 Å, 1 Sn at 2.10 Å and 1 Mg at 2.14 Å, where O had 1 B at 1.38 Å, 1 Sn at 2.07 Å and 1 Mg at 2.11 Å. At a charge of +1, it has 1 B at 1.48 Å, 1 O at 1.53 Å and 1 Sn at 2.12 Å, where O had 1 B at 1.38 Å, 1 Sn at 2.07 Å and 1 Mg at 2.11 Å (of which 1 Mg is now 2.42 Å away), and lies 0.6 Å off the site, and one O atom has moved 0.8 Å towards the defect's site. At a charge of +2, with one unpaired electron and 68% of the atoms' spin on one N, it has 1 O at 1.37 Å, 1 B at 1.51 Å and 1 Sn at 2.19 Å, where O had 1 B at 1.38 Å, 1 Sn at 2.07 Å and 1 Mg at 2.11 Å (of which 1 Mg is now 2.93 Å away), and lies 0.9 Å off the site, and one O atom has moved 0.8 Å towards the defect's site. At a charge of +3, it has 2 O at 1.42 to 1.53 Å, 1 B at 1.53 Å and 1 Mg at 2.21 Å, where O had 1 B at 1.38 Å, 1 Sn at 2.07 Å and 1 Mg at 2.11 Å (of which 1 Sn is now 3.66 Å away), and lies 1.5 Å off the site.", "At a charge of +3, DD-RSH-CAM leaves a force of 1.5 eV/Å, net of any in the perfect cell, on an atom, so that state might gain up to some tenths of an eV by relaxing.", "No charge more positive than +3 was calculated, though it may reach one, so a level may be missing. Only the nearest neighbours are listed, so longer bonds may be left out.", "In the study in r²SCAN, the last hole at a charge of +3 is bound hardly more deeply, if at all, than one that traps itself in the perfect crystal, which gains 0.70 eV with its self-interaction avoided. So it may belong or pass to the host, and that charge may not be stable. In our tests on nine oxides of Zn, Cd or main-group metals, DD-RSH-CAM's gap was always wider than the measured one, by 0.7 eV on average. So this gap may be too wide, and levels may lie nearer one edge or both than is given."]}, "run_times": {"this_property": ["Our DFT code, r²SCAN DFPT permittivity and Born charges with their ground state (10 atoms, 100 k-points, further k-points of its own for the field's response): 7 s on 16 vCPUs (AMD EPYC).", "Our DFT code, RPA@r²SCAN dielectric matrix at one q-point with its ground state (10 atoms, 9 k-points, 860 empty bands, 150 eV screening cutoff): 9 s on 4 vCPUs (AMD EPYC).", "Our DFT code, DD-RSH-CAM single point (10 atoms, 4×4×4 k-mesh): 15 s on 16 vCPUs (AMD EPYC).", "Our DFT code, DD-RSH-CAM's screened stand-in single point with band energies (10 atoms, 4×4×4 k-mesh, bands at 1 k-point): 15 s on 16 vCPUs (AMD EPYC).", "Our DFT code, r²SCAN single point (10 atoms, 100 k-points): 6 s on 4 vCPUs (AMD EPYC).", "Our DFT code, HSE06 single point with band energies (10 atoms, 4×4×4 k-mesh, bands at 1 k-point): 15 s on 16 vCPUs (AMD EPYC).", "Our DFT code, r²SCAN single point with band energies (10 atoms, 200 k-points, bands at 4 k-points): 8 s on 4 vCPUs (AMD EPYC).", "Our DFT code, r²SCAN DFPT Γ-point phonons, permittivity and Born charges with their ground state (10 atoms, 100 k-points, further k-points of its own for the field's response): 16 s on 16 vCPUs (AMD EPYC).", "pydefect, finite-size charge corrections, 20 runs: 2 to 4 s each on 4 vCPUs, summing to 46 s.", "Its runs, timed or not, include those on the perfect crystal, and the semilocal search for the defect's structures."]}}